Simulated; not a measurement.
{"formula": "Zr5Sn3Se", "space_group": "P6_3/mcm", "property": "electric field gradients and quadrupole couplings", "method": {"name": "r²SCAN", "program": "dft", "known_error": "In our tests on 74 crystals, 83 quadrupole couplings of various elements lay typically 10% from the measured ones, and within 25% four times in five, though small ones can be far off."}, "notes": ["The gradients are for atoms at rest. Vzz is the tensor's principal value of largest size. A coupling is the size of eQVzz/h, for the isotope's tabulated quadrupole moment Q (Stone, IAEA, INDC(NDS)-0833, 2021). A site's number counts its element's sites in the structure's order.", "Spin–orbit coupling is left out, which can move the gradients at and beside Sn. In our tests it moved some heavy elements' by next to nothing, and Bi's in Bi₂Se₃ by over half."], "caution": "Some of these results are doubtful; see the notes after them.", "values": {"sites": {"Zr1": {"Vzz_1e21_V_per_m2": -2.65, "asymmetry": 0.0, "Vzz_axis": "along c (towards a neighbouring Zr)", "isotope": "91Zr", "quadrupole_coupling_size_MHz": 11.3, "highest_NQR_line_MHz": 3.38}, "Zr2": {"Vzz_1e21_V_per_m2": 4.38, "asymmetry": 0.82, "Vzz_axis": "along c", "isotope": "91Zr", "quadrupole_coupling_size_MHz": 18.7, "highest_NQR_line_MHz": 5.08}, "Sn": {"Vzz_1e21_V_per_m2": 12.1, "asymmetry": 0.52}, "Se": {"Vzz_1e21_V_per_m2": -6.85, "asymmetry": 0.0}}}, "structure": {"cell": {"a": 8.62, "c": 6.056}, "sites": [["Zr", "4d", "1/3", "2/3", 0], ["Zr", "6g", 0.2626, 0, 0.25], ["Sn", "6g", 0.6038, 0, 0.25], ["Se", "2b", 0, 0, 0]], "relaxed_in": "r²SCAN", "starting_structure": "a calculated one from the Materials Project"}, "ground_state": {"method": "r²SCAN", "program": "dft", "energy_above_hull_meV_per_atom": 0, "magnetic_order": "none"}, "notes_on_the_results": {"notes": ["At Sn and Se, a coarser mesh of k-points may change the gradient by up to a quarter, or by 0.04 × 10²¹ V/m² where it is small.", "Where the asymmetry is near 1, Vzz's sign and axis say little."]}, "run_times": {"this_property": ["r²SCAN single point with electric field gradients (18 atoms, 704 k-points): 17 s on 16 vCPUs (AMD EPYC).", "r²SCAN single point with electric field gradients (18 atoms, 288 k-points): 32 s on 4 vCPUs (AMD EPYC).", "Together these used 6.7 vCPU-minutes."]}}